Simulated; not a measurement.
{"formula": "Ba2Ag2S3", "space_group": "C2/m", "property": "Bader charges", "method": {"name": "r²SCAN+rVV10, with Bader's analysis of the density", "program": "our DFT code", "known_error": "In our tests on over 100 crystals, our DFT code's and VASP's mean charges of an element differed by 0.01 e in the median, and by about 0.3 e at most, in perchlorates, where our DFT code's match a calculation with all the electrons."}, "notes": ["Sites are numbered by element in the order of the structure's list, and are given only where an element's atoms differ by 0.05 e or more.", "A Bader charge is not an oxidation state: in a salt it's usually smaller, and in an alloy it also counts how the atoms share the space.", "Our own script averages the atoms' charges, and gives any maximum of the density on a bond between two like atoms of a non-metal or metalloid to those atoms.", "The remaining notes are on the crystal's structure and ground state.", "r²SCAN+rVV10 puts Cu's and Ag's filled d levels too high, so such a compound's gap is typically 0.6 to 1.1 eV too narrow, and can close."], "values": {"mean_charges_e": {"Ag": 0.29, "Ba": 1.45, "S": -1.16}, "charges_of_unlike_sites_e": {"S1": -1.21, "S2": -1.14}, "mean_basin_volumes_Å3": {"Ag": 20.0, "Ba": 26.1, "S": 27.8}}, "structure": {"cell": {"a": 12.314, "b": 4.209, "c": 7.682, "beta": 118.16}, "sites": [["Ag", "4i", 0.2298, 0, 0.1089], ["Ba", "4i", 0.4367, 0, 0.6799], ["S", "2a", 0, 0, 0], ["S", "4i", 0.1712, 0, 0.6834]], "relaxed_in": "r²SCAN+rVV10", "starting_structure": "a calculated one from the Alexandria database"}, "ground_state": {"method": "r²SCAN+rVV10", "program": "our DFT code", "energy_above_hull_meV_per_atom": 44, "magnetic_order": "none"}, "run_times": {"this_property": ["Our DFT code, r²SCAN+rVV10 single point with Bader charges (7 atoms, 225 k-points): 20 s on 4 vCPUs (AMD EPYC)."]}}